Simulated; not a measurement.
{"series": "on several surfaces: first ZrCl₄ binds at X–H and loses Cl as HCl; then the grafted group loses Cl as HCl to another X–H; and in this step the grafted group loses Cl as HCl to another X–H", "what_changes": "the surface", "about": "These values are gathered from the members' own records, and the series may have further members that aren't given here. A pair of members is compared in the methods that have both. The methods disagree on it if two put it in opposite orders, each by more than any stated margin, and it's otherwise too close to tell if one is within that margin. Signs are counted likewise. A percentage is null where the mean size is within the margin. Agreement between methods doesn't show that they're right.", "quantities": [{"quantity": "the largest rise on the whole way from the reactants to the products, any desorption included, in eV", "methods_and_checks": [{"for": ["amorphous SiO₂ with 4.1 OH per nm²"], "about": "Plane-wave PAW DFT on slabs in the DFT code, with no zero-point terms. A learned potential proposed the structures, r²SCAN+rVV10 converged them, and any other method is a single point on those. This sort of step missed our check against measurements. Against 4 measured apparent activation energies, of silanes with silica's OH and of water with Al–CH₃, with zero-point terms added, r²SCAN+rVV10 was off by 0.27 eV on average (31% of their mean size), and too low in 2. On the same structures the error was 0.26 eV (30%) in HSE06-D3(BJ), 0.28 eV (33%) in rev-vdW-DF2, 0.48 eV (56%) in RPBE. Of 5 differences over 0.3 eV between those cases, r²SCAN+rVV10 had the right sign in 3, and was off by 0.45 eV (55%) on average. One reference was measured in supercritical CO₂, and one is our slope through two measured rates. No barrier of a metal precursor, or on a nitride, was checked. As a rough test of energies, one molecule's ligand exchanges in r²SCAN+rVV10 released this share of a whole cycle's measured heat, which includes the film's condensation: 72% for Al₂O₃. RPBE has no dispersion term, so can put a state that dispersion binds, as it does a large adsorbed molecule, far too high. The methods' agreement is therefore also counted without it. A value “on a cluster” is a hybrid's on the slab, corrected to the named method on a cluster that is cut from it, and so isn't independent of that hybrid's."}, {"for": ["hydroxylated α-Al₂O₃(0001), with 15.3 bridging OH per nm²"], "about": "Plane-wave PAW DFT on slabs in the DFT code, with no zero-point terms. A learned potential proposed the structures, r²SCAN+rVV10 converged them, and any other method is a single point on those. This sort of step missed our check against measurements. Against 4 measured apparent activation energies, of silanes with silica's OH and of water with Al–CH₃, with zero-point terms added, r²SCAN+rVV10 was off by 0.27 eV on average (31% of their mean size), and too low in 2. On the same structures the error was 0.26 eV (30%) in HSE06-D3(BJ), 0.28 eV (33%) in rev-vdW-DF2, 0.48 eV (56%) in RPBE. Of 5 differences over 0.3 eV between those cases, r²SCAN+rVV10 had the right sign in 3, and was off by 0.45 eV (55%) on average. One reference was measured in supercritical CO₂, and one is our slope through two measured rates. No barrier of a metal precursor, or on a nitride, was checked. As a rough test of energies, one molecule's ligand exchanges in r²SCAN+rVV10 released this share of a whole cycle's measured heat, which includes the film's condensation: 72% for Al₂O₃. RPBE has no dispersion term, so can put a state that dispersion binds, as it does a large adsorbed molecule, far too high. The methods' agreement is therefore also counted without it."}], "members": [{"member": "amorphous SiO₂ with 4.1 OH per nm²", "note": "Its first exchange was kept to paired silanols, and so may be at another site than that exchange's own record has. It lies at whichever site of one amorphous patch its own search chose, so a difference from another member can be that of their sites.", "r²SCAN+rVV10": 1.32, "CCSD(T) on a cluster": 1.22, "HSE06-D3(BJ)": 1.29, "rev-vdW-DF2": 1.17, "RPBE": 0.87, "ωB97M-V": 1.26}, {"member": "hydroxylated α-Al₂O₃(0001), with 15.3 bridging OH per nm²", "note": "Its own record lists a doubt.", "r²SCAN+rVV10": 1.59, "HSE06-D3(BJ)": 1.57, "rev-vdW-DF2": 1.42, "RPBE": 1.11, "ωB97M-V": 1.59}], "agreement": {"margin": 0.03, "all methods but CCSD(T) on a cluster and RPBE": {"on_each_member's_sign": {"agree": 2, "disagree": 0}, "on_each_pair's_order": {"agree": 1, "disagree": 0}}, "all methods": {"on_each_member's_sign": {"agree": 2, "disagree": 0}, "on_each_pair's_order": {"agree": 1, "disagree": 0}}, "HSE06-D3(BJ) against r²SCAN+rVV10": {"on_each_member's_sign": {"agree": 2, "disagree": 0}, "on_each_pair's_order": {"agree": 1, "disagree": 0}, "mean_difference": -0.025, "mean_absolute_difference_as_percent_of_the_mean_size": 1.7, "mean_absolute_difference_in_changes_between_members_as_percent_of_their_mean_size": 3.7}, "rev-vdW-DF2 against r²SCAN+rVV10": {"on_each_member's_sign": {"agree": 2, "disagree": 0}, "on_each_pair's_order": {"agree": 1, "disagree": 0}, "mean_difference": -0.16, "mean_absolute_difference_as_percent_of_the_mean_size": 11.0, "mean_absolute_difference_in_changes_between_members_as_percent_of_their_mean_size": 7.4}, "ωB97M-V against r²SCAN+rVV10": {"on_each_member's_sign": {"agree": 2, "disagree": 0}, "on_each_pair's_order": {"agree": 1, "disagree": 0}, "mean_difference": -0.03, "mean_absolute_difference_as_percent_of_the_mean_size": 2.1, "mean_absolute_difference_in_changes_between_members_as_percent_of_their_mean_size": 22.2}, "RPBE against r²SCAN+rVV10": {"on_each_member's_sign": {"agree": 2, "disagree": 0}, "on_each_pair's_order": {"agree": 1, "disagree": 0}, "mean_difference": -0.465, "mean_absolute_difference_as_percent_of_the_mean_size": 32.0, "mean_absolute_difference_in_changes_between_members_as_percent_of_their_mean_size": 11.1}}}, {"quantity": "the reaction energy, in eV", "methods_and_checks": [{"for": ["amorphous SiO₂ with 4.1 OH per nm²"], "about": "Plane-wave PAW DFT on slabs in the DFT code, with no zero-point terms. A learned potential proposed the structures, r²SCAN+rVV10 converged them, and any other method is a single point on those. This sort of step missed our check against measurements. Against 4 measured apparent activation energies, of silanes with silica's OH and of water with Al–CH₃, with zero-point terms added, r²SCAN+rVV10 was off by 0.27 eV on average (31% of their mean size), and too low in 2. On the same structures the error was 0.26 eV (30%) in HSE06-D3(BJ), 0.28 eV (33%) in rev-vdW-DF2, 0.48 eV (56%) in RPBE. Of 5 differences over 0.3 eV between those cases, r²SCAN+rVV10 had the right sign in 3, and was off by 0.45 eV (55%) on average. One reference was measured in supercritical CO₂, and one is our slope through two measured rates. No barrier of a metal precursor, or on a nitride, was checked. As a rough test of energies, one molecule's ligand exchanges in r²SCAN+rVV10 released this share of a whole cycle's measured heat, which includes the film's condensation: 72% for Al₂O₃. RPBE has no dispersion term, so can put a state that dispersion binds, as it does a large adsorbed molecule, far too high. The methods' agreement is therefore also counted without it. A value “on a cluster” is a hybrid's on the slab, corrected to the named method on a cluster that is cut from it, and so isn't independent of that hybrid's."}, {"for": ["hydroxylated α-Al₂O₃(0001), with 15.3 bridging OH per nm²"], "about": "Plane-wave PAW DFT on slabs in the DFT code, with no zero-point terms. A learned potential proposed the structures, r²SCAN+rVV10 converged them, and any other method is a single point on those. This sort of step missed our check against measurements. Against 4 measured apparent activation energies, of silanes with silica's OH and of water with Al–CH₃, with zero-point terms added, r²SCAN+rVV10 was off by 0.27 eV on average (31% of their mean size), and too low in 2. On the same structures the error was 0.26 eV (30%) in HSE06-D3(BJ), 0.28 eV (33%) in rev-vdW-DF2, 0.48 eV (56%) in RPBE. Of 5 differences over 0.3 eV between those cases, r²SCAN+rVV10 had the right sign in 3, and was off by 0.45 eV (55%) on average. One reference was measured in supercritical CO₂, and one is our slope through two measured rates. No barrier of a metal precursor, or on a nitride, was checked. As a rough test of energies, one molecule's ligand exchanges in r²SCAN+rVV10 released this share of a whole cycle's measured heat, which includes the film's condensation: 72% for Al₂O₃. RPBE has no dispersion term, so can put a state that dispersion binds, as it does a large adsorbed molecule, far too high. The methods' agreement is therefore also counted without it."}], "members": [{"member": "amorphous SiO₂ with 4.1 OH per nm²", "note": "Its first exchange was kept to paired silanols, and so may be at another site than that exchange's own record has. It lies at whichever site of one amorphous patch its own search chose, so a difference from another member can be that of their sites.", "r²SCAN+rVV10": 1.32, "CCSD(T) on a cluster": 1.22, "HSE06-D3(BJ)": 1.29, "rev-vdW-DF2": 1.17, "RPBE": 0.87, "ωB97M-V": 1.26}, {"member": "hydroxylated α-Al₂O₃(0001), with 15.3 bridging OH per nm²", "note": "Its own record lists a doubt.", "r²SCAN+rVV10": 1.59, "HSE06-D3(BJ)": 1.57, "rev-vdW-DF2": 1.42, "RPBE": 0.93, "ωB97M-V": 1.59}], "agreement": {"margin": 0.03, "all methods but CCSD(T) on a cluster and RPBE": {"on_each_member's_sign": {"agree": 2, "disagree": 0}, "on_each_pair's_order": {"agree": 1, "disagree": 0}}, "all methods": {"on_each_member's_sign": {"agree": 2, "disagree": 0}, "on_each_pair's_order": {"agree": 1, "disagree": 0}}, "HSE06-D3(BJ) against r²SCAN+rVV10": {"on_each_member's_sign": {"agree": 2, "disagree": 0}, "on_each_pair's_order": {"agree": 1, "disagree": 0}, "mean_difference": -0.025, "mean_absolute_difference_as_percent_of_the_mean_size": 1.7, "mean_absolute_difference_in_changes_between_members_as_percent_of_their_mean_size": 3.7}, "rev-vdW-DF2 against r²SCAN+rVV10": {"on_each_member's_sign": {"agree": 2, "disagree": 0}, "on_each_pair's_order": {"agree": 1, "disagree": 0}, "mean_difference": -0.16, "mean_absolute_difference_as_percent_of_the_mean_size": 11.0, "mean_absolute_difference_in_changes_between_members_as_percent_of_their_mean_size": 7.4}, "ωB97M-V against r²SCAN+rVV10": {"on_each_member's_sign": {"agree": 2, "disagree": 0}, "on_each_pair's_order": {"agree": 1, "disagree": 0}, "mean_difference": -0.03, "mean_absolute_difference_as_percent_of_the_mean_size": 2.1, "mean_absolute_difference_in_changes_between_members_as_percent_of_their_mean_size": 22.2}, "RPBE against r²SCAN+rVV10": {"on_each_member's_sign": {"agree": 2, "disagree": 0}, "on_each_pair's_order": {"agree": 1, "disagree": 0}, "mean_difference": -0.555, "mean_absolute_difference_as_percent_of_the_mean_size": 38.1, "mean_absolute_difference_in_changes_between_members_as_percent_of_their_mean_size": 77.8}}}]}